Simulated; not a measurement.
{"formula": "SmPtSn", "space_group": "Pnma", "property": "orbital make-up of the electronic states", "method": {"name": "r²SCAN, with Löwdin's projections of the states", "program": "our DFT code", "known_error": "In our tests on 61 crystals, our DFT code and VASP agreed within 0.05 eV on a centre and 1 point on a share nine times in ten, but another choice of orbitals often changes a share by 10 to 60% of itself, and typically moves a centre by 0.1 eV, or by 0.3 for an early metal's d and 0.7 for a metal's p."}, "notes": ["Our DFT code projects the states on free atoms' orbitals, made orthogonal by Löwdin's method, and our own script averages over energy, so counts and shares are approximate.", "A shell's centre is the mean energy of the middle 80% of its filled states, over all its element's atoms, and its marks are the means around their 10% and 90% points. Its count includes its share of the bonds, so a formally empty shell has one too.", "Energies are from the Fermi level, and states are counted down to −12 eV, or −17 for Sm 5d, Sn 5s and Sn 5p. A shell may have gaps between its marks, so its centre is a mean and needn't be a level. Weight in a distant band can pull a mark far out, and the centre too.", "Densities of states are of both spins, and are converged to about 5%, except beside narrow peaks and in dips. Those at the Fermi level are averaged over about 0.1 eV, so beside a steep edge they take in its tail.", "The rest of the states lies in shells that aren't named, such as most elements' outer s, or in no orbital, as between the atoms. Most metals' empty p shells aren't projected on, so their neighbours' counts and shares take in part of that weight.", "The d shell of Sm is wide enough to take in part of the neighbours' states, so its weight in the filled states and at the Fermi level can be too high.", "These states are calculated without spin–orbit coupling, which would split Pt 5d and Sn 5p.", "The remaining notes are on the crystal's structure and ground state.", "A real form can lie above another if it is made at high pressure or temperature. DFT can also misrank two forms, as r²SCAN puts rutile above anatase, and hcp Co above bcc.", "Sm is calculated as trivalent, with its 4f electrons held in the core, so their moment and levels are left out. Its PAW file is pslibrary's, regenerated with an added f projector that was set by agreement with VASP.", "The ground state's values with spin–orbit coupling are our DFT code's without it, plus the changes that VASP finds in r²SCAN, since our DFT code can't add it with our PAW files that hold 4f electrons in the core."], "values": {"filled_shells": {"Sm 5d": {"electrons_per_atom": 2.1, "centre_eV": -2.53, "lower_mark_eV": -6.6, "upper_mark_eV": -0.3}, "Pt 5d": {"electrons_per_atom": 9.0, "centre_eV": -3.47, "lower_mark_eV": -4.6, "upper_mark_eV": -2.1}, "Sn 5s": {"electrons_per_atom": 1.4, "centre_eV": -7.9, "lower_mark_eV": -9.3, "upper_mark_eV": -2.8}, "Sn 5p": {"electrons_per_atom": 2.9, "centre_eV": -2.95, "lower_mark_eV": -5.3, "upper_mark_eV": -0.5}}, "states_at_the_fermi_level_per_eV_per_atom": 0.48, "mean_states_per_eV_per_atom_in_ranges_from_the_fermi_level": {"−1.5 to 0 eV": 0.6, "−0.3 to 0 eV": 0.53, "0 to 0.3 eV": 0.4, "0 to 1.5 eV": 0.48}, "shares_at_the_fermi_level_percent": {"Sm 5d": 43, "Sn 5p": 29, "Pt 5d": 16, "Sn 5s": 2, "the rest": 10}, "states_at_the_fermi_level_per_eV_per_atom_of_its_element": {"Sm 5d": 0.61, "Pt 5d": 0.23, "Sn 5s": 0.033, "Sn 5p": 0.42}}, "structure": {"cell": {"a": 7.356, "b": 4.591, "c": 8.026}, "sites": [["Sm", "4c", 0.012, 0.25, 0.1961], ["Pt", "4c", 0.288, 0.25, 0.9098], ["Sn", "4c", 0.1773, 0.25, 0.5845]], "relaxed_in": "r²SCAN", "starting_structure": "a calculated one from the Materials Project"}, "ground_state": {"method": "r²SCAN", "program": "our DFT code", "energy_above_hull_meV_per_atom": 9, "magnetic_order_without_4f_moments": "none"}, "notes_on_the_results": {"notes": ["Within 1.5 eV of the Fermi level the density of states, per eV and atom and averaged over about 0.1 eV, is highest (1.05) at +1.10 eV. It stays above half of that from +0.93 to +1.38 eV. Within 1.5 eV of the Fermi level it is lowest (0.26) at +0.65 eV.", "The remaining notes are on the crystal's structure and ground state.", "The crystal lies 9 meV per atom above another structure of this formula, one from the Materials Project in space group P-62m."]}, "run_times": {"this_property": ["Our DFT code, r²SCAN single point with density of states (12 atoms, 200 k-points, 1,008-point k-mesh for the density of states): 30 s on 16 vCPUs (AMD EPYC)."]}}